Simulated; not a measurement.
{"formula": "YPSe2S2", "space_group": "P-1", "property": "Bader charges", "method": {"name": "r²SCAN+rVV10, with Bader's analysis of the density", "program": "our DFT code", "known_error": "In our tests on over 100 crystals, our DFT code's and VASP's mean charges of an element differed by 0.01 e in the median, and by about 0.3 e at most, in perchlorates, where our DFT code's match a calculation with all the electrons."}, "notes": ["Sites are numbered by element in the order of the structure's list, and are given only where an element's atoms differ by 0.05 e or more.", "A Bader charge is not an oxidation state: in a salt it's usually smaller, and in an alloy it also counts how the atoms share the space.", "Our own script averages the atoms' charges, and gives any maximum of the density on a bond between two like atoms of a non-metal or metalloid to those atoms.", "The remaining notes are on the crystal's structure and ground state.", "The gap in r²SCAN+rVV10 is typically 20 to 30% too narrow, by our tests."], "structure": {"cell": {"a": 6.489, "b": 6.548, "c": 7.028, "alpha": 88.51, "beta": 87.02, "gamma": 86.55}, "sites": [["Y", "2i", 0.2037, 0.2248, 0.0611], ["P", "2i", 0.2966, 0.7519, 0.7941], ["Se", "2i", 0.3724, 0.7629, 0.0995], ["Se", "2i", 0.4293, 0.2584, 0.393], ["S", "2i", 0.0972, 0.0034, 0.746], ["S", "2i", 0.1081, 0.5135, 0.7616]], "relaxed_in": "r²SCAN+rVV10", "starting_structure": "a calculated one from the Open Quantum Materials Database"}, "values": {"mean_charges_e": {"Y": 2.01, "P": 0.97, "Se": -0.58, "S": -0.91}, "charges_of_unlike_sites_e": {"Se1": -0.66, "Se2": -0.49}, "mean_basin_volumes_Å3": {"Y": 14.9, "P": 12.4, "Se": 32.1, "S": 28.5}}, "ground_state": {"method": "r²SCAN+rVV10", "program": "our DFT code", "energy_above_hull_meV_per_atom": 5, "magnetic_order": "none"}, "run_times": {"this_property": ["Our DFT code, r²SCAN+rVV10 single point with Bader charges (12 atoms, 144 k-points): 16 s on 16 vCPUs (AMD EPYC)."]}}